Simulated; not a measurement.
{"formula": "MgSb", "space_group": "Pbca", "property": "electric field gradients and quadrupole couplings", "method": {"name": "r²SCAN+rVV10", "program": "dft", "known_error": "In our tests on 74 crystals, 83 quadrupole couplings of various elements lay typically 10% from the measured ones, and within 25% four times in five, though small ones can be far off."}, "notes": ["The gradients are for atoms at rest. Vzz is the tensor's principal value of largest size. A coupling is the size of eQVzz/h, for the isotope's tabulated quadrupole moment Q (Stone, IAEA, INDC(NDS)-0833, 2021).", "Spin–orbit coupling is left out, which can move the gradients at and beside Sb. In our tests it moved some heavy elements' by next to nothing, and Bi's in Bi₂Se₃ by over half.", "The remaining notes are on the crystal's structure and ground state.", "Without spin–orbit coupling, a narrow gap in r²SCAN+rVV10 of a compound of Sb, Te, Hg or Tl can be too wide as well as too narrow."], "caution": "Some of these results are doubtful; see the notes after them.", "structure": {"cell": {"a": 6.295, "b": 8.444, "c": 8.501}, "sites": [["Mg", "8c", 0.0302, 0.1227, 0.1439], ["Sb", "8c", 0.1534, 0.5742, 0.9016]], "relaxed_in": "r²SCAN+rVV10", "starting_structure": "a guess, made by putting other elements into another crystal's structure, and relaxing or resizing it with learned potentials"}, "values": {"sites": {"Mg": {"Vzz_1e21_V_per_m2": -1.18, "asymmetry": 0.89, "isotope": "25Mg", "quadrupole_coupling_size_MHz": 5.69, "highest_NQR_line_MHz": 1.53}, "Sb": {"Vzz_1e21_V_per_m2": 35.2, "asymmetry": 0.11, "Vzz_axis": "towards a neighbouring Sb", "isotope": "121Sb", "quadrupole_coupling_size_MHz": 462, "highest_NQR_line_MHz": 138}}}, "ground_state": {"method": "r²SCAN+rVV10", "program": "dft", "energy_above_hull_meV_per_atom": 44, "magnetic_order": "none"}, "notes_on_the_results": {"notes": ["Among the atoms of Sb, Vzz lies along 4 different directions.", "By Löwdin's projections, Sb's p orbital along the axis of Vzz holds 1.08 electrons, and the two across it 1.64 each on average. These counts move charge from anions to cations, so they compare only between sites with like neighbours, and to about 0.03 electron. In our tests such counts followed large changes of a gradient, but not always those of about 10%.", "Where the asymmetry is near 1, Vzz's sign and axis say little."]}, "run_times": {"this_property": ["r²SCAN+rVV10 single point with electric field gradients (16 atoms, 96 k-points): 13 s on 16 vCPUs (AMD EPYC).", "r²SCAN+rVV10 single point (16 atoms, 96 k-points): 12 s on 16 vCPUs (AMD EPYC).", "Together these used 6.7 vCPU-minutes."]}}